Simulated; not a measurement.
{"formula": "Zr5Sb3N", "space_group": "P6_3/mcm", "property": "Mössbauer parameters", "of": {"nucleus": "121Sb"}, "method": {"name": "r²SCAN", "program": "dft", "known_error": "In our tests its isomer shifts missed 16 measured ones by 0.5 mm/s on average, and its quadrupole couplings missed 83 measured ones of various elements, three of them Sb's, by 10% in the median."}, "notes": ["The parameters are for atoms at rest. Velocities are for the γ ray of 37.13 keV. The coupling is eQVzz, for the ground level's tabulated quadrupole moment Q of −543 mb (Stone, IAEA, INDC(NDS)-0833, 2021).", "The isomer shift is against InSb, from the density at the nucleus by a straight line that is fitted to the measured shifts of 16 sites. In our tests that line put InSb itself at +0.47 mm/s, and not at zero. How well it ranks similar crystals hasn't been tested.", "Spin–orbit coupling is left out, which can move the gradients at and beside Sb. In our tests it moved some heavy elements' by next to nothing, and Bi's in Bi₂Se₃ by over half.", "Where the asymmetry is near 1, the signs and Vzz's axis say little."], "structure": {"cell": {"a": 8.368, "c": 5.848}, "sites": [["Zr", "4d", "1/3", "2/3", 0], ["Zr", "6g", 0.2192, 0, 0.25], ["Sb", "6g", 0.5966, 0, 0.25], ["N", "2b", 0, 0, 0]], "relaxed_in": "r²SCAN", "starting_structure": "a calculated one from the Alexandria database"}, "values": {"sites": {"Sb": {"isomer_shift_mm_per_s": 1.83, "quadrupole_coupling_mm_per_s": 6.84, "Vzz_1e21_V_per_m2": -15.6, "asymmetry": 0.9, "Vzz_axis": "at right angles to c"}}}, "ground_state": {"method": "r²SCAN", "program": "dft", "energy_above_hull_meV_per_atom": 30, "magnetic_order": "none"}, "notes_on_the_results": {"notes": ["By Löwdin's projections, Sb's valence shell holds 1.47 s and 3.66 p electrons, of which the p orbital along the axis of Vzz holds 1.28 electrons, and the two across it 1.19 each on average. These counts move charge from anions to cations, so they compare only between sites with like neighbours, and to about 0.03 electron. In our tests an imbalance of under 0.2 electron followed the gradient poorly. In a few test crystals an s electron was worth about −19 mm/s of shift, and a p electron +1."]}, "run_times": {"this_property": ["r²SCAN single point with electric field gradients, 2 runs (18 atoms): 11 s (324 k-points) and 14 s (704 k-points) on 16 vCPUs (AMD EPYC).", "r²SCAN single point (18 atoms, 324 k-points): 19 s on 16 vCPUs (AMD EPYC).", "Together these used 12 vCPU-minutes."]}}